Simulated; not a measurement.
{"formula": "As2Se2S", "space_group": "C2/m", "property": "point defect", "of": {"defect": "F on Se's site", "site": ["Se", "4i", 0.4758, 0, 0.7204]}, "method": {"name": "HSE06 supercell at one k-point, with the atoms held where r²SCAN+rVV10 left them after a search in PBEsol, and corrected for its size", "program": "VASP 6.6.1, with our DFT code for the band gap and the permittivities, and pydefect 0.10.1 for the correction", "known_error": "Twenty donors' levels were 0.13 eV from measured ones on average, but the eight deeper than 0.1 eV were 0.3 off and the worst 1.2."}, "notes": ["Charges from +1 to −1 were calculated, in a supercell of 50 atoms whose images lie 9.5 Å apart. There, at one mean-value k-point, away from Γ, VASP relaxed 13 defect structures with PBEsol, and then, with r²SCAN+rVV10, the best at each charge that the defect held. A relaxation stops, often at its first step in the second functional, once it is predicted to gain under 4 meV more in the first or 8 meV in the second, and that gain is counted. One that runs out of steps may have up to 50 meV left. The size correction (after Kumagai and Oba) uses a static permittivity of 11 to 180 by axis. Of two sites it is on the one that is lowest at a charge of +1, by 0.11 eV in PBEsol. Its other charges were started only there, and on another site its levels may differ.", "Only the nearest neighbours are listed, so longer bonds may be left out."], "caution": "The crystal's structure or ground state is in some doubt; see the notes after the results.", "structure": {"cell": {"a": 13.73, "b": 3.672, "c": 9.455, "beta": 95.85}, "sites": [["As", "4i", 0.1076, 0, 0.4223], ["As", "4i", 0.2938, 0, 0.8689], ["Se", "4i", 0.2672, 0, 0.3302], ["Se", "4i", 0.4758, 0, 0.7204], ["S", "4i", 0.1431, 0, 0.9568]], "relaxed_in": "r²SCAN+rVV10", "starting_structure": "a calculated one, made by putting other elements into a structure from the Materials Project or the Crystallography Open Database and relaxing it with the learned potential PET-OMat"}, "values": {"host_band_gap_eV": 1.11, "stable_charges": [1, -1], "transition_levels": [{"charges": "+1/-1", "above_valence_band_eV": 0.73, "below_conduction_band_eV": 0.38}]}, "ground_state": {"method": "r²SCAN+rVV10", "program": "our DFT code", "energy_above_hull_meV_per_atom": 36, "magnetic_order": "none"}, "notes_on_the_results": {"notes": ["VASP then ran HSE06 on three of the defect's structures and on the perfect cell, with the atoms held. Those are the states that were stable in r²SCAN or might become so, and the hybrid hasn't tested any other charge. The valence-band top is the perfect cell's highest level, moved by r²SCAN's step from its k-point to the true top, and the gap of 1.1 eV is HSE06's by our DFT code.", "As the Fermi level rises through the gap, the defect's charge goes from +1 to −1. (+1/−1) lies 0.73 eV above the valence-band top and 0.38 eV below the conduction-band bottom. It takes more than one electron at once (negative U), and there the charge 0 lies 0.27 eV higher.", "Counting from the valence-band top, the study from r²SCAN+rVV10's energies, in the same gap, has (+1/−1) at 0.61 eV.", "At a charge of +1, it has 2 As at 1.81 to 2.94 Å, where Se had 3 As at 2.49 to 2.99 Å (of which 1 As is now 3.32 Å away), and lies 0.8 Å off the site. At a charge of −1, it has 2 As at 1.80 to 3.00 Å, where Se had 3 As at 2.49 to 2.99 Å (of which 1 As is now 3.34 Å away), and lies 0.8 Å off the site.", "The remaining notes are on the crystal's structure and ground state.", "Another structure of this formula, one from our own calculations in space group P1, whose strongest bonds, judged by their lengths, form layers, lies 34 meV per atom below the crystal.", "At its size, the gap in r²SCAN+rVV10 is typically 20 to 40% too narrow, by our tests, and can be under half the real one."]}, "run_times": {"this_property": ["Our DFT code, r²SCAN single point, 2 runs (10 atoms): 9 s (40 k-points) and 16 s (160 k-points) on 4 vCPUs (AMD EPYC).", "Our DFT code, r²SCAN single point with band energies (10 atoms, 108 k-points, bands at 159 k-points): 14 s on 16 vCPUs (AMD EPYC).", "Our DFT code, r²SCAN single point with band energies, 4 runs (10 atoms): from 14 s (108 k-points, bands at 20 k-points) to 19 s (96 k-points, bands at 4 k-points) on 4 vCPUs (AMD EPYC), summing to 66 s.", "Our DFT code, HSE06 single point with band energies (10 atoms, 81 k-points, bands at 10 k-points): 3.9 min on 16 vCPUs (AMD EPYC).", "Our DFT code, r²SCAN DFPT Γ-point phonons, permittivity and Born charges with their ground state (10 atoms, 108 k-points, 525-point k-mesh for the density and further k-points of its own for the field's response): 4.3 min on 16 vCPUs (AMD EPYC).", "Our DFT code, r²SCAN DFPT Γ-point phonons with their ground state (10 atoms, 432 k-points): 2.0 min on 16 vCPUs (AMD EPYC).", "pydefect, finite-size charge corrections, 13 runs: 3 to 4 s each on 4 vCPUs, summing to 48 s.", "Its runs, timed or not, include those on the perfect crystal, and the semilocal search for the defect's structures."]}}